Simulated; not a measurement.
{"formula": "VSe2", "space_group": "P-6m2", "property": "refractive index and optical absorption", "method": {"name": "r²SCAN+rVV10 by independent particles, moved to HSE06's gap, without excitons, local fields, phonons or spin–orbit coupling", "program": "dft", "known_error": "We have no test on magnets, and in our tests on 54 other crystals with direct gaps over 1.2 eV, it missed the refractive index measured below the gap by 3% on average."}, "notes": ["In a magnet one shift for all transitions is crude, and those within an ion's own shell, which colour many such crystals, are missing. Local fields would lower the index and the absorption most for light polarised perpendicular to its layers. In our tests on four layered semiconductors, that index less the one within the layers was 0.2 to 0.6 too high, so a large birefringence may be half the real one, and a small one many times too small or of the wrong sign.", "HSE06 can open a false gap in a magnetic chalcogenide, pnictide or intermetallic compound of V, Cr, Fe, Co or Ni that is really a metal, or make a real gap far too wide: in one of our tests three times the measured one.", "The onsets share the error of HSE06's gap. In our tests on 44 magnetic insulators of 3d metals, HSE06 missed the measured gap, mostly an edge of absorption, by 0.7 eV on average, and was usually too wide.", "The remaining notes are on the crystal's structure and ground state.", "r²SCAN+rVV10 can choose the wrong magnetic order, or give one to a crystal that really has none."], "caution": "The crystal's structure or ground state is in some doubt; see the notes after the results.", "structure": {"cell": {"a": 3.337, "c": 25.547}, "sites": [["V", "1a", 0, 0, 0], ["V", "1d", "1/3", "2/3", 0.5], ["V", "2g", 0, 0, 0.2498], ["Se", "2g", 0, 0, 0.4381], ["Se", "2h", "1/3", "2/3", 0.0619], ["Se", "2i", "2/3", "1/3", 0.188], ["Se", "2i", "2/3", "1/3", 0.3118]], "relaxed_in": "r²SCAN+rVV10", "starting_structure": "a guess, made by putting other elements into a known structure and scaling its cell"}, "values": {"refractive_index_at_long_wavelengths": 3.89, "electronic_permittivity": 15.1, "refractive_index_at_589_nm": 4.12, "refractive_index_at_589_nm_by_polarisation": {"across c": 4.31, "along c": 3.71}, "birefringence_at_long_wavelengths": 0.753, "birefringence_at_589_nm": 0.603, "abbe_number": null, "onset_of_direct_absorption_at_1_per_μm_eV": 0.89, "onset_above_band_gap_eV": 0.26, "onset_of_direct_absorption_at_10_per_μm_eV": 1.51, "direct_absorption_at_589_nm_per_μm": 39, "efficiency_of_an_ideal_solar_cell_0.5_μm_thick_by_direct_absorption_percent": 17.2}, "ground_state": {"method": "r²SCAN+rVV10", "program": "dft", "energy_above_hull_meV_per_atom": 6, "magnetic_order": "ferrimagnetic", "kind_of_order_is_decided_in_this_method": false}, "notes_on_the_results": {"notes": ["Every transition is moved up by 0.28 eV, which makes the least direct gap 0.83 eV, as in HSE06. The band gap in HSE06 is 0.63 eV, and without phonons nothing is absorbed between the two.", "The transition across r²SCAN+rVV10's least direct gap, at K, is forbidden or nearly so: its Kane energy 2|p|²/m is under 0.01 eV. The first transition at that point whose mean Kane energy is 1 eV or more lies 0.09 eV higher.", "Some polarisation reaches 1 per μm at 0.89 eV, and at 1.45 eV all of them do, a spread of 0.56 eV. By axis, it is first reached at 0.89 eV across c and 1.45 eV along c.", "Up to 8 eV, the mean ε₂, smoothed by 0.1 eV, has peaks of 13 at 1.8 eV and 18 at 3.8 eV.", "Light of 589 nm lies above the direct gap, so the index there is the real part of a complex one, which we haven't tested and which can change fast with the wavelength. The mean index doesn't rise from 656 nm to 486, where it is 3.81 and 3.19, so it has no Abbe number.", "Sunlight (AM1.5G) offers 61.2 mA/cm² above the band gap of 0.63 eV, of which a film 500 nm thick on a mirror, with no reflection at its front, absorbs 52.1 by direct transitions. With only the radiative loss of a perfect absorber with that gap, a film's efficiency would be 17.2%.", "The remaining notes are on the crystal's structure and ground state.", "The magnetic order is undecided, since the lowest states are too close to rank with confidence. Its opposed V moments are equal, as in an antiferromagnet, and it counts as ferrimagnetic only because no symmetry relates their sites.", "Calculated moments can open a gap as narrow as this crystal's in one that is really a metal, as r²SCAN's do in TaSe₂, though a real gap may also be wider."]}, "run_times": {"this_property": ["HSE06 single point with band energies, 3 runs (12 atoms, 36 k-points, spin-polarised): from 90 s to 2.4 min (both of those: bands at 4 k-points) on 16 vCPUs (Intel Xeon), summing to 6.0 min.", "PBEsol+U single point (12 atoms, 25 k-points, spin-polarised): 32 s on 4 vCPUs (Intel Xeon).", "PBEsol+U search for the lowest filling of the orbitals (12 atoms, 25 k-points, spin-polarised, light settings): 9.5 min on 4 vCPUs (Intel Xeon).", "PBEsol+U single point (12 atoms, 25 k-points, spin-polarised): 21 s on 4 vCPUs (Intel Xeon).", "r²SCAN+rVV10 single point with independent-particle optics (12 atoms, 242 k-points, 158 bands, k·p interpolation between the k-points, spin-polarised): 34 s on 16 vCPUs (AMD EPYC).", "r²SCAN+rVV10 single point with independent-particle optics (12 atoms, 242 k-points, 1 k-point for the optics, 38 empty bands, spin-polarised): 55 s on 16 vCPUs (Intel Xeon).", "Together these used 2.7 vCPU-hours."]}}